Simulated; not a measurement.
{"formula": "CaMnIrP2", "space_group": "I-4m2", "property": "orbital make-up of the electronic states", "method": {"name": "r²SCAN, with Löwdin's projections of the states", "program": "our DFT code", "known_error": "In our tests on 61 crystals, our DFT code and VASP agreed within 0.05 eV on a centre and 1 point on a share nine times in ten, but another choice of orbitals often changes a share by 10 to 60% of itself, and typically moves a centre by 0.1 eV, or by 0.3 for an early metal's d and 0.7 for a metal's p."}, "notes": ["Our DFT code projects the states on free atoms' orbitals, made orthogonal by Löwdin's method, and our own script averages over energy, so counts and shares are approximate.", "A shell's centre is the mean energy of the middle 80% of its filled states, over all its element's atoms, and its marks are the means around their 10% and 90% points. Its count includes its share of the bonds, so a formally empty shell has one too.", "Energies are from the Fermi level, and states are counted down to −12 eV, or −17 for P 3p. A shell may have gaps between its marks, so its centre is a mean and needn't be a level. Weight in a distant band can pull a mark far out, and the centre too.", "Densities of states are of both spins, and are converged to about 5%, except beside narrow peaks and in dips. Those at the Fermi level are averaged over about 0.1 eV, so beside a steep edge they take in its tail.", "The rest of the states lies in shells that aren't named, such as most elements' outer s, or in no orbital, as between the atoms. Most metals' empty p shells aren't projected on, so their neighbours' counts and shares take in part of that weight.", "The empty d shell of Ca is projected on for the shares, and not for the counts.", "The d shell of Ca is wide enough to take in part of the neighbours' states, so its weight at the Fermi level can be too high.", "These states are calculated without spin–orbit coupling, which would split Ir 5d.", "The remaining notes are on the crystal's structure and ground state.", "r²SCAN can give a metal moments that are too large, or that the real one lacks, and can choose the wrong order."], "values": {"filled_shells": {"Mn 3d": {"electrons_per_atom": 5.8, "centre_eV": -2.95, "lower_mark_eV": -5.2, "upper_mark_eV": -0.8}, "Ir 5d": {"electrons_per_atom": 8.2, "centre_eV": -3.76, "lower_mark_eV": -6.4, "upper_mark_eV": -1.2}, "P 3p": {"electrons_per_atom": 3.9, "centre_eV": -5.23, "lower_mark_eV": -7.7, "upper_mark_eV": -1.6}}, "states_at_the_fermi_level_per_eV_per_atom": 0.3, "mean_states_per_eV_per_atom_in_ranges_from_the_fermi_level": {"−1.5 to 0 eV": 0.45, "−0.3 to 0 eV": 0.18, "0 to 0.3 eV": 0.45, "0 to 1.5 eV": 0.52}, "shares_at_the_fermi_level_percent": {"Ir 5d": 32, "Mn 3d": 27, "P 3p": 21, "Ca 3d": 10, "the rest": 11}, "states_at_the_fermi_level_per_eV_per_atom_of_its_element": {"Ca 3d": 0.14, "Mn 3d": 0.39, "Ir 5d": 0.47, "P 3p": 0.16}}, "structure": {"cell": {"a": 4.026, "c": 9.843}, "sites": [["Ca", "2a", 0, 0, 0], ["Mn", "2c", 0, 0.5, 0.25], ["Ir", "2d", 0, 0.5, 0.75], ["P", "4e", 0, 0, 0.38]], "relaxed_in": "r²SCAN", "starting_structure": "a calculated one from the Alexandria database"}, "ground_state": {"method": "r²SCAN", "program": "our DFT code", "energy_above_hull_meV_per_atom": 122, "magnetic_order": "antiferromagnetic"}, "notes_on_the_results": {"notes": ["Within 1.5 eV of the Fermi level the density of states, per eV and atom and averaged over about 0.1 eV, is highest (0.73) at −0.60 eV. It stays above half of that from −1.28 to −0.38 eV. Within 1.5 eV of the Fermi level it is lowest (0.15) at −0.20 eV."]}, "run_times": {"this_property": ["Our DFT code, r²SCAN single point with density of states, 2 runs (10 atoms, 294 k-points, 2,028-point k-mesh for the density of states, spin-polarised): 82 s to 1.8 min each on 16 vCPUs (AMD EPYC).", "Of these, the runs added for the analysis of the shells (methods run: r²SCAN) used 22 vCPU-minutes.", "Of these, the runs added for the analysis of the Fermi level (methods run: r²SCAN) used 28 vCPU-minutes.", "A calculation may also rest on runs that weren't added for it."]}}